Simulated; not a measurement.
{"material": "amorphous Zr₆₀Y₄₀ oxide", "nominal_atomic_percent": {"O": 64.29, "Y": 14.29, "Zr": 21.43}, "how_its_cells_were_made": "The learned potential PET-MAD-S 1.6 cooled 6 melts of about 98 atoms (starting temperature 4100 to 4400 K) at 89 to 860 K/ps, with its pressure corrected to DFT's, to 45% of their starting temperature, and then to 300 K in a few ps. VASP, in r²SCAN+rVV10 without spin, then relaxed each glass's atoms and volume at 0 K. Springs kept the hot anions from pairing. So fast a quench leaves more disorder than a real glass has, and the composition may really crystallise or unmix.", "cell": "Number 1 of 6. One cell's values scatter about the glass's.", "atoms_in_the_cell": {"O": 63, "Y": 14, "Zr": 21}, "structure": {"method": "A learned potential's quench, last relaxed in r²SCAN+rVV10 by our DFT code.", "cubic_cell_side_angstrom": 10.826, "positions_angstrom": {"O": [[7.34, 1.91, 4.26], [2.57, 4.26, 6.07], [2.9, 0.1, 0.03], [9.81, 6.9, 8.01], [8.61, 8.74, 2.9], [1.74, 2.41, 2.89], [4.84, 2.29, 5.48], [7.58, 1.96, 8.48], [9.22, 6.1, 2.17], [2.51, 7.32, 5.93], [8.41, 5.24, 4.85], [3.37, 8.47, 9.35], [1.43, 6.33, 8.22], [0.72, 4.96, 2.82], [6.93, 0.3, 6.27], [0.2, 5.57, 5.57], [9.72, 0.26, 5.44], [7.36, 7.19, 10.68], [5.34, 8.58, 7.39], [9.65, 0.3, 2.62], [8.5, 1.33, 10.81], [9.55, 4.29, 8.04], [3.85, 4.47, 3.64], [0.51, 7.76, 3.66], [5.16, 0.51, 8.5], [0.29, 1.95, 10.63], [0.62, 9.2, 6.12], [5.72, 1.92, 0.19], [7.72, 3.96, 2.5], [3.79, 5.48, 9.94], [2.96, 2.98, 0.52], [10.41, 9.76, 9.04], [10.12, 7.11, 10.57], [6.26, 8.72, 4.9], [6.37, 0.07, 2.35], [8.37, 9.62, 0.12], [9.83, 2.93, 4.97], [6.12, 6.03, 5.36], [2.46, 6.95, 1.77], [0.97, 10.49, 3.68], [1.26, 3.78, 8.72], [7.85, 9.91, 8.46], [3.97, 7.2, 3.88], [4.22, 1.47, 3.14], [0.91, 5.23, 0.32], [9.14, 4.32, 10.6], [5.47, 4.65, 1.43], [1.48, 1.9, 5.41], [10.06, 1.75, 7.61], [4.75, 7.63, 0.66], [4.57, 6.06, 7.44], [10.1, 2.8, 2.31], [0.9, 8.87, 0.95], [7.36, 7.36, 8.05], [8.9, 8.28, 5.69], [3.86, 9.89, 5.5], [6.46, 6.73, 2.37], [6.49, 4.75, 9.85], [3.77, 9.67, 2.21], [3.96, 3.17, 8.67], [5.58, 10.04, 0.0], [7.16, 3.5, 6.4], [1.88, 0.45, 7.92]], "Y": [[2.13, 5.79, 4.34], [5.59, 2.34, 7.51], [0.48, 3.51, 6.6], [2.27, 1.85, 9.53], [6.77, 8.83, 1.44], [6.28, 3.98, 4.37], [3.67, 9.96, 7.77], [10.34, 10.58, 0.46], [7.94, 1.69, 2.14], [5.31, 7.12, 9.32], [7.71, 7.15, 4.07], [2.53, 9.08, 4.0], [5.59, 0.21, 4.45], [8.0, 5.49, 7.03]], "Zr": [[2.95, 8.82, 0.46], [0.09, 10.69, 7.37], [10.04, 9.4, 4.09], [8.35, 1.78, 6.07], [6.88, 0.32, 9.79], [0.47, 7.24, 6.62], [7.23, 9.1, 6.71], [9.6, 4.51, 3.42], [4.7, 7.39, 5.82], [3.01, 5.01, 8.09], [4.81, 3.8, 10.58], [8.75, 8.2, 9.44], [0.35, 6.91, 1.58], [7.51, 5.35, 0.82], [9.27, 2.63, 9.44], [0.15, 1.5, 3.82], [1.05, 3.42, 1.27], [10.72, 5.5, 9.38], [4.48, 0.62, 1.31], [4.43, 6.3, 2.11], [3.15, 2.69, 4.45]]}}, "density": {"method": "The volume that VASP's r²SCAN+rVV10 gave after the learned potential's quench.", "known_error": "It was 4% from the measured density (root mean square) in 45 oxide glasses and dense films.", "g_per_cm3": 5.46}, "thermal_conductivity": {"method": "Calculated by the harmonic theory of Allen and Feldman, in r²SCAN+rVV10 without spin, by our plane-wave PAW DFT code. That relaxed the cell's atoms again at its volume, to 0.003 eV/Å, and found its force constants by perturbation theory, at 500 eV and Γ. They were interpolated to 4×4×4 wavevectors, with the long-ranged forces of the Born charges. A mode's diffusivity sums its couplings to the others by the heat flux, and we gave that sum's delta function a Gaussian's standard deviation of 1.1 meV, which is four spacings of the lower half of the modes. The modes have Bose–Einstein statistics, and the structure is frozen at every temperature. Anharmonicity, the long free paths of sound waves, any electrons' heat and a film's interfaces are left out.", "known_error": "It usually reads low, and it failed its check on films. For about 55 bulk oxide glasses at room temperature, it gave a median 0.8 of the measured value, and 0.65 to 1.1 for eight in ten. About a quarter of those were measured as diffusivities, which we multiplied by our own heat capacities. For 19 oxide and nitride films the median was 0.8 too, but that range was 0.5 to 1.6, and it predicted the changes between one laboratory's films no better than assuming none. In–Zn and In–Ga–Zn oxides read 0.45 to 0.75, and no oxide of Hf or Zr could be checked. Other temperatures are nearly unchecked, and the cold values can be much lower still, as Si₃N₄'s was at 100 K.", "at_300_k_w_per_m_k": 1.01, "along_x_y_and_z_at_300_k_w_per_m_k": [1.02, 1.04, 0.99], "by_temperature_w_per_m_k": {"100 K": 0.496, "150 K": 0.705, "200 K": 0.849, "250 K": 0.947, "300 K": 1.01, "400 K": 1.1, "500 K": 1.14, "600 K": 1.16}}, "dielectric_response": {"method": "Perturbation theory in r²SCAN+rVV10 by our DFT code, on a shifted 2×2×2 mesh, with the ions' part from the harmonic modes at Γ. One soft mode can dominate that part in a cell.", "known_error": "These weren't themselves checked against measurements. In 356 oxide cells both constants were a median 2% above those of a method in VASP, whose static constant erred by about 25% against measured oxides. That one was 1.6 to 1.8 times too high for five of nine films with much La or Zr, and only 0.4 to 0.6 of the four highest measured constants, those of Nb₂O₅, SrTa₂O₆, LaLuO₃ and a bismuth borate.", "electronic_dielectric_constant": 4.45, "static_dielectric_constant": 21.8, "mean_born_charges_e": {"O": -2.55, "Y": 3.87, "Zr": 5.07}}, "notes_on_the_results": {"remarks": ["3 of the 6 melts showed Bragg peaks at first, and ended amorphous only when cooled again, faster."]}, "run_times": ["r²SCAN+rVV10 relaxation, perturbation theory with a field and Allen–Feldman sums in our DFT code (98 atoms): 477 s on 16 vCPUs (AMD EPYC)."]}